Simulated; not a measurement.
{"formula": "Hf4RuIr3", "space_group": "I4/mmm", "property": "Bader charges", "method": {"name": "r²SCAN, with Bader's analysis of the density", "program": "our DFT code", "known_error": "In our tests on over 100 crystals, our DFT code's and VASP's mean charges of an element differed by 0.01 e in the median, and by about 0.3 e at most, in perchlorates, where our DFT code's match a calculation with all the electrons."}, "notes": ["Sites are numbered by element in the order of the structure's list, and are given only where an element's atoms differ by 0.05 e or more.", "A Bader charge is not an oxidation state: in a salt it's usually smaller, and in an alloy it also counts how the atoms share the space.", "Our own script averages the atoms' charges, and gives any maximum of the density on a bond between two like atoms of a non-metal or metalloid to those atoms.", "Electrons between the atoms, as in an electride, count as an atom's unless the density has a maximum there.", "The values leave out spin–orbit coupling."], "structure": {"cell": {"a": 4.506, "c": 13.685}, "sites": [["Hf", "8g", 0, 0.5, 0.1243], ["Ru", "2a", 0, 0, 0], ["Ir", "2b", 0, 0, 0.5], ["Ir", "4e", 0, 0, 0.2361]], "relaxed_in": "r²SCAN", "starting_structure": "a calculated one from the Alexandria database"}, "values": {"mean_charges_e": {"Hf": 1.73, "Ru": -1.18, "Ir": -1.91}, "charges_of_unlike_sites_e": {"Ir1": -2.09, "Ir2": -1.83}, "mean_basin_volumes_Å3": {"Hf": 12.5, "Ru": 19.6, "Ir": 23.2}}, "ground_state": {"method": "r²SCAN", "program": "our DFT code", "energy_above_hull_meV_per_atom": 74, "magnetic_order": "none"}, "run_times": {"this_property": ["Our DFT code, r²SCAN single point with Bader charges (8 atoms, 800 k-points): 36 s on 4 vCPUs (Intel Xeon)."]}}